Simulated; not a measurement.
{"formula": "Na8OBr3Cl3", "space_group": "R-3m", "property": "refractive index and optical absorption", "method": {"name": "r²SCAN+rVV10 by independent particles, moved to HSE06's gap, without excitons, local fields, phonons or spin–orbit coupling", "program": "dft", "known_error": "In our tests on 54 crystals with direct gaps over 1.2 eV, it missed the refractive index measured below the gap by 3% on average, while Abbe numbers were about a quarter too high, and absorption near the edge was often only half the measured."}, "notes": ["The onsets share the error of HSE06's gap. In our tests on 150 semiconductors to which it gave 1 to 4 eV, HSE06 missed the measured gap by 0.3 eV on average, and was up to about 1 eV too narrow in ionic ones.", "The remaining notes are on the crystal's structure and ground state.", "The gap in r²SCAN+rVV10 is typically 20 to 30% too narrow, by our tests."], "structure": {"cell": {"a": 7.945, "c": 19.981}, "sites": [["Na", "6c", 0, 0, 0.2552], ["Na", "18h", 0.1358, 0.8642, 0.0645], ["O", "3a", 0, 0, 0], ["Br", "9d", 0.5, 0, 0.5], ["Cl", "9e", 0.5, 0, 0]], "relaxed_in": "r²SCAN+rVV10", "starting_structure": "a calculated one from the Alexandria database"}, "values": {"refractive_index_at_long_wavelengths": 1.57, "electronic_permittivity": 2.47, "refractive_index_at_589_nm": 1.59, "refractive_index_at_589_nm_by_polarisation": {"across c": 1.59, "along c": 1.6}, "birefringence_at_long_wavelengths": 0.004, "birefringence_at_589_nm": 0.005, "abbe_number": 37, "onset_of_direct_absorption_at_1_per_μm_eV": 4.04, "onset_above_band_gap_eV": 0.26, "onset_of_direct_absorption_at_10_per_μm_eV": 5.81, "direct_absorption_at_589_nm_per_μm": 0, "efficiency_of_an_ideal_solar_cell_0.5_μm_thick_by_direct_absorption_percent": 0.1}, "ground_state": {"method": "r²SCAN+rVV10", "program": "dft", "energy_above_hull_meV_per_atom": 40, "magnetic_order": "none"}, "notes_on_the_results": {"notes": ["Every transition is moved up by 1.01 eV, which makes the least direct gap 3.78 eV, as in HSE06. That is also its band gap.", "The transition across r²SCAN+rVV10's least direct gap, at Γ, is weak: its Kane energy 2|p|²/m is 0.17 eV, as a mean over polarisations (0.00 across c and 0.52 along c). The first transition at that point whose mean Kane energy is 1 eV or more lies 1.68 eV higher.", "Some polarisation reaches 1 per μm at 3.96 eV, and at 4.08 eV all of them do, a spread of 0.12 eV. By axis, it is first reached at 4.08 eV across c and 3.96 eV along c.", "Up to 11 eV, the mean ε₂, smoothed by 0.1 eV, has peaks of 0.86 at 6.0 eV and 4.1 at 10.5 eV."]}, "run_times": {"this_property": ["HSE06 single point with band energies (15 atoms, 3×3×3 k-mesh, bands at 3 k-points): 24 s on 16 vCPUs (Intel Xeon).", "r²SCAN+rVV10 single point with independent-particle optics (15 atoms, 4×4×4 k-mesh, 127 bands, k·p interpolation between the k-points): 30 s on 4 vCPUs (AMD EPYC).", "r²SCAN+rVV10 single point with independent-particle optics (15 atoms, 4×4×4 k-mesh, 1 k-point for the optics, 30 empty bands): 18 s on 4 vCPUs (AMD EPYC).", "Together these used 9.6 vCPU-minutes."]}}